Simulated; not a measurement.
{"formula": "BaSbO2Cl", "space_group": "Cmcm", "property": "point defect", "of": {"defect": "Te on Sb's site"}, "method": {"name": "r²SCAN supercell at one k-point, searched from several starting structures in PBEsol, relaxed in VASP, given its energies by single points in our DFT code, corrected for its size, and set against HSE06's band edges", "program": "VASP 6.6.1 for the supercells' structures, with our DFT code for their energies, our DFT code for the band edges and the permittivity, and pydefect 0.10.1 for the correction", "known_error": "Twenty donors' levels were 0.15 eV from measured ones on average, but the seven deeper than 0.1 eV were 0.4 off and the worst 1.4; formation energies were 0.5 eV off for Schottky and Frenkel pairs, nearly all in halides, and a like calculation of neutral oxygen vacancies was 0.8 eV off. All those tests but the oxygen vacancies' had VASP's energies for the supercells, and not our DFT code's. The cells weren't relaxed again in our DFT code, which would usually change the energies only slightly. A capture's relaxation and emission peak are more sensitive to that."}, "notes": ["Charges from +1 to −3 were calculated, in a supercell of 60 atoms whose images lie 11.1 Å apart. There, at one mean-value k-point, away from Γ, VASP relaxed 14 defect structures with PBEsol, and then, with r²SCAN, the best at each charge that the defect held. A relaxation stops, often at its first step in the second functional, once it is predicted to gain under 4 meV more in the first or 8 meV in the second, and that gain is counted. One that runs out of steps may have up to 50 meV left. The size correction (after Kumagai and Oba) uses a static permittivity of 9.1 to 12.3 by axis.", "The remaining notes are on the crystal's structure and ground state.", "The gap in r²SCAN is typically 20 to 30% too narrow, by our tests."], "caution": "Some of these results are doubtful; see the notes after them.", "values": {"host_band_gap_eV": 3.98, "stable_charges": [1, -1, -3], "further_charges_may_be_stable": true, "transition_levels": [{"charges": "+1/-1", "above_valence_band_eV": 2.69, "below_conduction_band_eV": 1.29}, {"charges": "-1/-3", "above_valence_band_eV": 3.19, "below_conduction_band_eV": 0.79}], "formation_energy_with_fermi_level_at_valence_band_top_eV": {"+1": -0.9, "0": 1.83, "-1": 4.48, "-2": 7.81, "-3": 10.86}, "formation_energy_with_fermi_level_in_mid_gap_eV": 1.09, "growth_for_these_energies": {"favours_the_defect": "most", "chemical_potentials_from_elements_at_0_K_eV": {"Te": 0.0, "Sb": -0.74}, "in_equilibrium_with": ["elemental Te", "solid BaCl₂ from the Materials Project", "solid BaSb₂O₆ from the Materials Project", "solid Ba₃SbO₃Cl₃ (structure by analogy)"]}, "capture_of_a_carrier": {"charge_before": -1, "captures": "hole", "zero_phonon_line_eV": 2.65, "relaxation_energy_eV": 1.64, "mean_phonon_energy_meV": 29, "huang_rhys_factor": 55.8, "classical_barrier_to_nonradiative_capture_eV": 0.15, "emission_peak_if_radiative_eV": 1.0, "emission_width_at_300_K_eV": 0.72}}, "structure": {"cell": {"a": 5.88, "b": 12.924, "c": 5.544}, "sites": [["Ba", "4c", 0, 0.1278, 0.25], ["Sb", "4c", 0, 0.4311, 0.25], ["O", "8e", 0.2837, 0, 0], ["Cl", "4c", 0, 0.7518, 0.25]], "relaxed_in": "r²SCAN", "starting_structure": "a measured one from the Crystallography Open Database"}, "ground_state": {"method": "r²SCAN", "program": "our DFT code", "energy_above_hull_meV_per_atom": 0, "magnetic_order": "none"}, "notes_on_the_results": {"notes": ["Aligned by the mean electrostatic potential, HSE06's valence-band top lies 0.44 eV below r²SCAN's, and its conduction-band bottom 0.23 eV above r²SCAN's, whose gap is 3.31 eV with the supercell's settings. These values leave out spin–orbit coupling, which narrows the ground state's gap by 0.02 eV. Unless it is said below, a deep level stays put while those edges move, so its depth changes by that edge's shift.", "The formation energies and levels are from single points in our DFT code with r²SCAN, at the same k-point, on the structures that VASP relaxed: the perfect cell's and the defect's at charges of +1, 0, −1, −2 and −3. The elements' energies are our DFT code's too, as the chemical potentials are. The structures, the spins, the orbitals that decide which states count and the relaxation that follows a capture are VASP's. So are r²SCAN's own gap and band edges above, and the energy by which the perfect crystal traps a carrier, which therefore compares only roughly with the energies here.", "The level (+1/−1) takes more than one electron at once, but there the charge 0 lies 0.04 eV higher, so near that a negative U isn't shown. The level (−1/−3) takes more than one electron at once (negative U), and there the charge −2 lies 0.14 eV higher.", "At a charge of +1, it has 4 O at 1.99 Å, where Sb had 4 O at 2.08 Å. At a charge of −1, it has 2 O at 1.98 Å, where Sb had 4 O at 2.08 Å (of which 2 O are now 2.89 Å away), and lies 0.5 Å off the site. At a charge of −3, it has 1 O at 2.07 Å, where Sb had 4 O at 2.08 Å (of which 3 O are now 3.06 to 3.32 Å away), and lies 0.7 Å off the site, and 2 O atoms have moved 0.8 Å away from the defect's site.", "At a charge of −1 the defect can capture a hole from the valence-band top, which frees 2.65 eV. The atoms then move, and give 1.64 eV to phonons, so the emission peaks at 1.00 eV. Of that relaxation, 0.32 eV is the correction for the cell's size, mostly for the ions' polarisation beyond it. The motion and its forces are only those within the cell. By the forces that set off that motion, the phonons' mean energy is 29 meV, and so the Huang–Rhys factor is 56. That makes the band 0.52 eV wide at half its height in the cold, and 0.72 eV at 300 K. The two states' parabolas cross 0.15 eV up, which is the classical barrier to capture without light. Any error in HSE06's gap passes into these energies. This capture is at the level (0/−1), 2.65 eV above the valence-band top and 1.33 eV below the conduction-band bottom. That isn't among the levels above, since the state at a charge of 0 misses being stable by 0.04 eV where it comes nearest. In that state, with one unpaired electron and 42% of the atoms' spin on one Te, it has 4 O at 2.10 Å, where Sb had 4 O at 2.08 Å, and lies 0.3 Å off the site. Stiff modes rule the phonons' mean energy, so the Huang–Rhys factor is a lower bound. The hole is taken from its band's edge, though by this method it first traps itself in this crystal, by 0.46 eV, which would lower the zero-phonon line by as much. In our tests in GaN, this method's emission peaks were 0.15 to 0.9 eV too low.", "Cl₂ and O₂ are taken as no richer than at 1000 K and 1 bar, and all else is at 0 K. With the Fermi level less than 0.90 eV above the valence-band top, or less than 0.36 eV below the conduction-band bottom, its energy is below zero, so it would form until it had pushed the Fermi level back.", "The size correction reaches 1.5 eV, so the energy at a charge of −3 is less sure. Only the nearest neighbours are listed, so longer bonds may be left out. HSE06 often makes so wide a gap too narrow, by a few tenths of an eV or, in the widest, by over 2 eV, so levels may lie further from one edge or both than is given, and one just inside the true gap may be missed. The edges' error also passes into the formation energies of charged states, and of those with a shallow or localised carrier."]}, "run_times": {"this_property": ["Our DFT code, r²SCAN single point (10 atoms, 48 k-points): 7 s on 4 vCPUs (AMD EPYC).", "Our DFT code, HSE06 single point with band energies (10 atoms, 36 k-points, bands at 3 k-points): 43 s on 16 vCPUs (AMD EPYC).", "Our DFT code, r²SCAN single point with band energies (10 atoms, 90 k-points, bands at 4 k-points): 10 s on 4 vCPUs (AMD EPYC).", "Our DFT code, r²SCAN DFPT Γ-point phonons, permittivity and Born charges with their ground state (10 atoms, 48 k-points, further k-points of its own for the field's response): 26 s on 16 vCPUs (AMD EPYC).", "pydefect, finite-size charge corrections, 18 runs: 2 to 4 s each on 4 vCPUs, summing to 50 s.", "Our DFT code, r²SCAN single point, 6 runs (60 atoms, 1 k-point): from 34 s (charged cell) to 73 s (spin-polarised, charged cell) on 4 vCPUs (Intel Xeon), summing to 5.1 min.", "Its runs, timed or not, include those on the perfect crystal, and any on an element, but not those behind its hull of competing phases."]}}